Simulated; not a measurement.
{"formula": "YFe8Al4", "space_group": "I4/mmm", "property": "plasma frequency and Fermi velocity", "method": {"name": "r²SCAN", "program": "The DFT code and BoltzTraP2 26.3.1", "known_error": "In our tests on 28 metals, its plasma frequencies missed the measured ones by 13% in the median and were mostly too high, most of all in the magnets Fe and FeSn, at 1.7 and 2.6 times the measured."}, "notes": ["BoltzTraP2 interpolated the bands from 5019 irreducible k-points. The sums over the Fermi surface are at 300 K, without spin–orbit coupling. The plasma frequency is Drude's, unscreened. All electrons are taken to have one mean free path λ, which isn't calculated. Correlations that make electrons heavier are left out.", "These are the figures of the magnetic order that is given, and can change much with that order.", "The remaining notes are on the crystal's structure and ground state.", "r²SCAN puts the magnetic metals Cr, Fe and Co too low in energy beside many of their compounds, so one that has been made can seem unstable, most of all where that element is among its competing phases.", "r²SCAN can give a metal moments that are too large, or that the real one lacks, and can choose the wrong order."], "values": {"plasma_frequency_eV": 3.42, "rms_fermi_velocity_1e5_m_per_s": 3.17, "resistivity_times_mean_free_path_1e-16_ohm_m2": 16.3, "lowest_plasma_frequency_eV": 3.08, "highest_plasma_frequency_eV": 3.57, "resistivity_times_mean_free_path_along_best_axis_1e-16_ohm_m2": 16.2, "resistivity_times_mean_free_path_along_worst_axis_1e-16_ohm_m2": 16.7, "spin_polarisation_of_current_percent": 55}, "structure": {"cell": {"a": 8.56, "c": 4.972}, "sites": [["Y", "2a", 0, 0, 0], ["Fe", "8f", 0.25, 0.25, 0.25], ["Fe", "8j", 0.2773, 0.5, 0], ["Al", "8i", 0.3471, 0, 0]], "relaxed_in": "r²SCAN", "starting_structure": "a calculated one from the Materials Project"}, "ground_state": {"method": "r²SCAN", "program": "dft", "energy_above_hull_meV_per_atom": 80, "magnetic_order": "ferromagnetic"}, "notes_on_the_results": {"notes": ["The plasma frequency is 3.57 eV in the ab plane and 3.08 along c, with a root mean square of 3.42.", "The resistivity times λ is 16.2 × 10⁻¹⁶ Ω m² in the ab plane and 16.7 along c, with a harmonic mean of 16.3.", "The mean plasma frequency is 3.01 eV for the majority spin and 1.61 eV for the minority spin, which add in squares. In these sums the two spins have 0.23 and 0.39 states per eV and atom, with root-mean-square velocities of 4.58 and 1.89 × 10⁵ m/s. With one relaxation time, the current's spin polarisation is 55%, in favour of the majority spin."]}, "run_times": {"this_property": ["r²SCAN single point with band energies, 28 runs (13 atoms, 500 k-points, spin-polarised): from 16 s (bands at 51 k-points) to 37 s (bands at 386 k-points) on 16 vCPUs (AMD EPYC), summing to 14 min.", "BoltzTraP2, band interpolation and Boltzmann transport, 5 runs (13 atoms): from 11 s (16 bands, 51 irreducible k-points) to 44 s (16 bands, 1,881 irreducible k-points) on 4 vCPUs (AMD EPYC), summing to 99 s.", "BoltzTraP2, band interpolation and Boltzmann transport (13 atoms, 16 bands, 5,019 irreducible k-points): 3.1 min on 32 vCPUs (AMD EPYC).", "Together these used 5.5 vCPU-hours."]}}